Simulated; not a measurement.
{"formula": "Sr2Ni2Sn2N", "space_group": "C2/m", "property": "relaxed structure and formation energy", "method": {"name": "r²SCAN", "program": "dft", "known_error": "On alloys and other crystals with few anions or none in our tests, it missed measured formation enthalpies by 0.05 eV per atom and volumes by 1.5% on average. Its competing phases and elements may have used one too. Put on one zero, their energies agreed within 0.13 meV per atom in nine of ten, but about one magnetic run in fifty ended in another state."}, "notes": ["A learned potential took the relaxation's first steps, and DFT finished it. No distortion of lower symmetry was looked for, except any that an order of spins or orbitals brings, so the crystal may be unstable against one.", "The values with spin–orbit coupling rest on a further run, with no atom moved. All the others leave it out.", "The hull is built from a list of measured and predicted phases of these elements, in the same method. Most of those were relaxed by a learned potential and then loosely by DFT, which in a few left the potential's cell as it was.", "In our tests the cohesive energies of 22 transition metals missed by 0.4 eV per atom on average, and a compound carries its elements' errors in proportion.", "The states at the Fermi level are averaged over about 0.1 eV.", "Our list of phases has no other structure of this formula, so none was compared."], "structure": {"cell": {"a": 11.641, "b": 4.153, "c": 7.546, "beta": 123.87}, "sites": [["Sr", "4i", 0.4399, 0, 0.1731], ["Ni", "4i", 0.1666, 0, 0.231], ["Sn", "4i", 0.1852, 0, 0.5928], ["N", "2a", 0, 0, 0]], "relaxed_in": "r²SCAN", "before_relaxation": {"source": "a calculated one from the Alexandria database", "space_group": "C2/m", "cell": {"a": 11.546, "b": 4.183, "c": 7.636, "beta": 123.78}, "sites": [["Sr", "4i", 0.4386, 0, 0.1697], ["Ni", "4i", 0.169, 0, 0.2318], ["Sn", "4i", 0.1795, 0, 0.5881], ["N", "2a", 0, 0, 0]]}}, "values": {"formation_energy_eV_per_atom": -0.565, "energy_above_hull_meV_per_atom": 8, "cohesive_energy_eV_per_atom": 4.02, "band_gap_eV": 0.0, "states_at_fermi_level_per_eV_per_atom": 0.46, "unenhanced_sommerfeld_coefficient_mJ_per_K2_per_mol_of_atoms": 1.08, "density_g_per_cm3": 5.97, "volume_Å3_per_atom": 21.63, "magnetic_order": "none", "formation_energy_with_spin_orbit_eV_per_atom": -0.565, "band_gap_with_spin_orbit_eV": 0.0, "states_at_fermi_level_with_spin_orbit_per_eV_per_atom": 0.46, "dimensions_of_bonding": 3, "is_polar": false, "nearest_neighbours_Å": {"Ni–N": 1.74, "Ni–Sn": 2.55, "Sr–N": 2.74}, "neighbours": {"Sr": "2 N at 2.74 Å (98° apart), 5 Ni (2 at 3.19, 2 at 3.31 and 1 at 3.44 Å), 6 Sn (4 at 3.52, 1 at 3.67 and 1 at 3.68 Å) and 1 Sr at 3.58 Å", "Ni": "1 N at 1.74 Å, 3 Sn (2 at 2.55 and 1 at 2.62 Å) and 5 Sr (2 at 3.19, 2 at 3.31 and 1 at 3.44 Å)", "Sn": "3 Ni (2 at 2.55 and 1 at 2.62 Å), 2 Sn at 3.30 Å and 6 Sr (4 at 3.52, 1 at 3.67 and 1 at 3.68 Å)", "N": "2 Ni at 1.74 Å (180° apart) and 4 Sr at 2.74 Å [NNi₂Sr₄ octahedron, angles 82 to 98°]"}, "shortest_distances_of_other_pairs_Å": {"Ni–Ni": 3.48}, "lowest_mixture_of_other_formulas": [{"formula": "SrNiSn2", "space_group": "Cmcm", "share_of_atoms": 0.571, "formation_energy_eV_per_atom": -0.519, "structure_is_from": "the Materials Project"}, {"formula": "SrNiN", "space_group": "Pnma", "share_of_atoms": 0.429, "formation_energy_eV_per_atom": -0.643, "structure_is_from": "the Materials Project"}], "energy_above_that_mixture_meV_per_atom": 8}, "notes_on_the_results": {"notes": ["The formation energy is relative to fcc Sr (ferromagnetic in r²SCAN, unlike the real metal; the moments lower that metal by about 8 meV per Sr atom), ferromagnetic fcc Ni, grey Sn and N₂ molecules.", "No lower state came from starting with parallel or opposed spins."]}, "run_times": {"relaxation_and_ground_state": ["The learned potential PET-OMat, first guess at the structure, which DFT may not use (7 atoms): 8 s on 4 vCPUs (Intel Xeon).", "r²SCAN single point, 8 runs (7 atoms): from 12 s (225 k-points, light settings) to 29 s (225 k-points, spin-polarised, light settings) on 4 vCPUs (AMD EPYC), summing to 2.4 min.", "r²SCAN single point, 5 runs: from 11 s (7 atoms, 672 k-points) to 16 s (14 atoms, 120 k-points, spin-polarised, light settings) on 16 vCPUs (AMD EPYC), summing to 62 s.", "r²SCAN relaxation (7 atoms, 288 k-points, 6 steps): 14 s on 16 vCPUs (AMD EPYC).", "r²SCAN single point with band energies (7 atoms, 288 k-points, bands at 418 k-points): 16 s on 16 vCPUs (AMD EPYC).", "r²SCAN single point with density of states (7 atoms, 135 k-points, 1,080-point k-mesh for the density of states): 9 s on 16 vCPUs (AMD EPYC).", "r²SCAN+SOC single point with density of states (7 atoms, 135 k-points, 1,080-point k-mesh for the density of states): 34 s on 16 vCPUs (AMD EPYC).", "Together these used 46 vCPU-minutes."]}}